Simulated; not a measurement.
{"material": "amorphous Ag₂₄Se₇₆", "nominal_atomic_percent": {"Ag": 24.0, "Se": 76.0}, "how_its_cells_were_made": "The learned potential PET-MAD-S 1.6 cooled 6 melts of about 100 atoms (starting temperature 700 to 800 K) at 5.7 to 6.4 K/ps, under 1 GPa and with its pressure corrected to DFT's, to 45% of their starting temperature, and then to 300 K in a few ps. VASP, in r²SCAN+rVV10 without spin, then relaxed each glass's atoms and volume at 0 K. The melts were cooled under a load, which was chosen to bring six trial glasses near their measured densities. So fast a quench leaves more disorder than a real glass has, and the composition may really crystallise or unmix.", "cell": "Number 4 of 6. One cell's values scatter about the glass's.", "atoms_in_the_cell": {"Ag": 24, "Se": 76}, "structure": {"method": "A learned potential's quench, last relaxed in r²SCAN+rVV10 by our DFT code.", "cubic_cell_side_angstrom": 13.557, "positions_angstrom": {"Ag": [[12.38, 2.49, 7.65], [11.89, 11.06, 3.7], [1.07, 7.13, 9.69], [0.63, 11.89, 6.79], [2.96, 3.97, 1.89], [11.09, 2.76, 0.82], [3.8, 1.82, 10.82], [6.82, 9.55, 9.4], [10.26, 7.35, 9.95], [9.55, 2.62, 6.92], [3.45, 11.19, 11.81], [8.6, 3.24, 12.95], [6.07, 11.18, 13.34], [6.36, 0.52, 6.71], [3.33, 12.28, 2.99], [3.39, 6.7, 13.52], [9.78, 7.09, 3.41], [3.96, 9.01, 6.67], [5.97, 8.61, 2.75], [12.37, 5.14, 13.25], [11.72, 12.4, 11.42], [4.98, 2.1, 4.61], [9.7, 12.46, 8.32], [1.55, 13.15, 13.15]], "Se": [[10.19, 1.06, 12.6], [6.26, 10.17, 6.96], [5.22, 4.86, 0.84], [10.48, 9.92, 8.63], [5.77, 11.76, 2.34], [7.54, 12.79, 11.82], [11.52, 6.36, 7.64], [0.04, 10.82, 10.4], [13.46, 0.88, 11.58], [7.26, 9.0, 5.22], [9.0, 6.35, 13.55], [8.67, 1.18, 9.11], [12.12, 13.5, 7.32], [2.55, 9.19, 8.87], [2.24, 6.59, 2.25], [4.52, 9.19, 0.53], [11.8, 11.17, 0.65], [10.13, 5.21, 11.78], [9.31, 11.47, 10.73], [9.41, 0.73, 5.02], [2.3, 0.5, 6.49], [5.49, 3.73, 8.27], [8.3, 12.5, 6.13], [13.2, 2.6, 2.29], [3.71, 7.55, 3.77], [8.51, 8.96, 2.15], [5.86, 2.08, 2.04], [7.31, 3.56, 9.82], [0.78, 3.5, 0.42], [12.12, 9.16, 5.46], [4.16, 0.15, 12.93], [6.37, 5.83, 2.6], [11.98, 6.55, 2.06], [3.67, 6.38, 11.02], [0.74, 12.34, 3.34], [12.97, 5.16, 3.61], [9.14, 4.48, 3.84], [12.01, 8.52, 11.58], [1.25, 3.73, 7.89], [3.65, 1.2, 1.45], [2.61, 4.08, 11.39], [4.2, 8.97, 10.47], [13.4, 0.07, 1.59], [1.27, 10.5, 13.3], [9.18, 11.0, 3.13], [1.34, 5.97, 6.94], [0.71, 8.38, 4.99], [1.34, 0.86, 9.75], [11.15, 3.88, 4.85], [4.15, 13.19, 5.34], [2.61, 10.08, 1.63], [3.68, 6.37, 7.07], [8.76, 2.87, 2.11], [10.74, 4.34, 8.55], [5.75, 12.06, 10.3], [0.28, 7.18, 12.18], [6.94, 7.01, 12.54], [4.83, 5.75, 4.84], [1.88, 12.02, 9.46], [11.65, 13.54, 4.99], [5.03, 0.3, 8.99], [6.24, 3.28, 11.83], [12.74, 9.83, 8.12], [10.63, 1.68, 10.31], [2.09, 10.28, 5.33], [9.71, 7.38, 6.2], [6.73, 3.2, 6.35], [7.71, 7.12, 9.3], [7.11, 0.05, 2.7], [2.77, 3.53, 4.52], [7.42, 9.23, 11.97], [7.82, 6.31, 7.14], [0.63, 4.25, 10.11], [9.71, 12.25, 1.14], [1.16, 1.84, 4.86], [10.79, 9.02, 0.0]]}}, "density": {"method": "The volume that VASP's r²SCAN+rVV10 gave after the learned potential's quench.", "known_error": "It was about 4% under the measured density in 32 chalcogenide glasses and films.", "g_per_cm3": 5.72}, "thermal_conductivity": {"method": "Calculated by the harmonic theory of Allen and Feldman, in r²SCAN+rVV10 without spin, by our plane-wave PAW DFT code. That relaxed the cell's atoms again at its volume, to 0.003 eV/Å, and found its force constants by perturbation theory, at 420 eV and Γ. They were interpolated to 4×4×4 wavevectors. The long-ranged forces of the Born charges are left out in this cell, where the filled and empty levels at that k-point, which may be a defect's, lie within 0.5 eV, and the levels there are smeared by 0.05 eV. A mode's diffusivity sums its couplings to the others by the heat flux, and we gave that sum's delta function a Gaussian's standard deviation of 0.34 meV, which is four spacings of the lower half of the modes. The modes have Bose–Einstein statistics, and the structure is frozen at every temperature. Anharmonicity, the long free paths of sound waves, any electrons' heat and a film's interfaces are left out.", "known_error": "It usually reads low, and it failed its check on changes. For about 35 chalcogenide glasses and films at room temperature, it gave a median of about 0.75 of the measured value, and 0.6 to 1.15 for eight in ten. Most bulk selenides read about 0.7, as did Ge₂Sb₂Te₅, the best-measured film, while one laboratory's films and two Te-rich glasses mostly read high. It followed the changes among bulk Ge–Ga–Se glasses, but among like tellurides it did worse than assuming none. Other temperatures are unchecked, and many such glasses soften or crystallise below 600 K.", "at_300_k_w_per_m_k": 0.195, "along_x_y_and_z_at_300_k_w_per_m_k": [0.192, 0.211, 0.183], "by_temperature_w_per_m_k": {"100 K": 0.179, "150 K": 0.189, "200 K": 0.193, "250 K": 0.194, "300 K": 0.195, "400 K": 0.196, "500 K": 0.197, "600 K": 0.197}}, "run_times": ["r²SCAN+rVV10 relaxation, perturbation theory and Allen–Feldman sums in our DFT code (100 atoms): 3,477 s on 16 vCPUs (AMD EPYC)."]}